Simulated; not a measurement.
{"formula": "Fe3Sn2", "space_group": "R-3m", "property": "relaxed structure and ground state", "method": {"name": "B3LYP", "program": "dft", "in_general": "The crystal is relaxed with density functional theory in a plane-wave PAW code, using B3LYP, a hybrid functional that was fitted to molecules, with a fifth of exact exchange, with spin. DFT starts from a learned potential's guess (PET-MAD or PET-OMat) where that lies near the starting structure, and from the starting structure too where the guess goes far. A few collinear magnetic orders are tried wherever a moment survives, and the relaxation keeps the starting symmetry unless such an order lowers it. All this is at 0 K, for perfectly ordered crystals, without zero-point energy, spin–orbit coupling, a Hubbard U or long-range dispersion forces. Here r²SCAN relaxes each crystal first and searches its magnetic orders. B3LYP then relaxes it again on a coarser k-mesh, and its energy is corrected to the usual mesh by the change that r²SCAN shows between the two. In HSE06, where we tested it, that leaves an error of about 2 meV per atom in an insulator, and up to 20 in a metal. Where both functionals give a crystal no moments and a gap of over 0.15 eV, and r²SCAN shows that the coarser mesh displaces its structure, that is corrected in the same way."}, "notes": ["B3LYP began from r²SCAN's result, and ran on a coarser k-mesh. Its energy is corrected to the usual mesh by the change that r²SCAN shows between the two, which in a metal leaves it uncertain by 5 to 20 meV per atom."], "caution": "Some of these results are doubtful; see the notes after them.", "values": {"volume_Å3_per_atom": 18.12, "density_g_per_cm3": 7.42, "formation_energy_eV_per_atom": 0.116, "band_gap_eV": 0.0, "magnetic_order": "ferromagnetic", "net_spin_moment_μB_per_formula_unit": 8.3, "largest_atomic_spin_moment_μB": 2.96}, "structure": {"cell": {"a": 5.463, "c": 21.031}, "sites": [["Fe", "18h", 0.1576, 0.8424, 0.4447], ["Sn", "6c", 0, 0, 0.1075], ["Sn", "6c", 0, 0, 0.3305]], "relaxed_in": "B3LYP", "starting_structure": "a calculated one from the Materials Project", "before_relaxation": {"space_group": "R-3m", "cell": {"a": 5.327, "c": 20.003}, "sites": [["Fe", "18h", 0.1595, 0.8405, 0.4469], ["Sn", "6c", 0, 0, 0.1046], ["Sn", "6c", 0, 0, 0.3303]]}}, "notes_on_the_results": {"notes": ["Relaxed Fe₃Sn₂: space group R-3m, 10 atoms in the primitive cell, 18.12 Å³ per atom, 7.42 g/cm³", "Neighbours: Fe has 6 Fe (2 at 2.58, 2 at 2.76 and 2 at 2.88 Å) and 5 Sn at 2.73 to 2.92 Å. Sn1 has 9 Fe (6 at 2.73 and 3 at 2.92 Å). Sn2 has 6 Fe (3 at 2.82 and 3 at 2.83 Å) and 3 Sn at 3.16 Å.", "Formation energy: 0.116 eV per atom, from ferromagnetic bcc Fe (space group Im-3m) and grey Sn (space group Fd-3m).", "Magnetism: undecided, since B3LYP can't rank its best parallel and opposed orders. The results here are for the one that is ferromagnetic, with a net moment of 8.30 μB per formula unit (μ₀M = 1.067 T). The moments within atomic spheres, whose radii are about 0.4 of each atom's shortest bond and so grow with it, are Fe 2.96, Sn1 −0.12, Sn2 −0.06 μB. r²SCAN searched the magnetic orders from 11 collinear starts, and its best with opposed spins was then relaxed in B3LYP too. In B3LYP that lies 18.2 meV per Fe above parallel spins, give or take 33 on these k-meshes, which is too little to rank them. In r²SCAN itself, the best order with opposed spins lies 9.8 meV per Fe above parallel spins.", "The d or f electrons can settle in several states. Started with a U on them, they end 12 meV per atom lower than from the usual start, before B3LYP moves any atom, and that state is given. The U itself isn't in the result. In a metal so small a difference may come from the coarse k-mesh, so the other state may be the lower. In a magnetic alloy or element, B3LYP has several states of the d orbitals, and one of lower symmetry may lie below this one. In our tests in HSE06 one did in four of eight such metals, by 0.04 to 0.21 eV per atom. Opposed spins can themselves lower the symmetry and reach such a state, so the difference between the two orders may be off by as much.", "r²SCAN had relaxed the crystal to 16.42 Å³ per atom.", "Band gap (B3LYP): none, so it is a metal."], "on_the_method": {"caveats": ["The U itself isn't in the result. In a metal so small a difference may come from the coarse k-mesh, so the other state may be the lower. In a magnetic alloy or element, B3LYP has several states of the d orbitals, and one of lower symmetry may lie below this one. In our tests in HSE06 one did in four of eight such metals, by 0.04 to 0.21 eV per atom. Opposed spins can themselves lower the symmetry and reach such a state, so the difference between the two orders may be off by as much."]}}, "run_times": {"this_calculation": ["r²SCAN single point, 18 runs: from 7 s (10 atoms, 256 k-points, spin-polarised, light settings) to 76 s (10 atoms, 784 k-points, spin-polarised) on 4 vCPUs, summing to 8.4 min.", "r²SCAN single point, 2 runs (spin-polarised): 8 s (10 atoms, 675 k-points) and 29 s (20 atoms, 338 k-points) on 16 vCPUs (AMD EPYC).", "r²SCAN relaxation, 5 runs (spin-polarised): from 25 s (20 atoms, 121 k-points, 6 steps) to 3.2 min (10 atoms, 245 k-points, 6 steps) on 4 vCPUs, summing to 6.0 min.", "r²SCAN relaxation (20 atoms, 120 k-points, spin-polarised, 8 steps): 58 s on 16 vCPUs (Intel Xeon).", "B3LYP single point, 2 runs (10 atoms, 98 k-points, spin-polarised): 3.9 to 9.4 min each on 16 vCPUs (Intel Xeon).", "B3LYP single point, 2 runs (20 atoms, 49 k-points, spin-polarised): 8.4 to 32 min each on 32 vCPUs.", "B3LYP relaxation (10 atoms, 98 k-points, spin-polarised, 7 steps): 18 min on 16 vCPUs (Intel Xeon).", "B3LYP relaxation (20 atoms, 49 k-points, spin-polarised, 9 steps): 65 min on 32 vCPUs (Intel Xeon).", "Together these used 66 vCPU-hours."]}}